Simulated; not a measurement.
{"formula": "K2PdRh2O6", "space_group": "C2/m", "property": "relaxed structure and formation energy", "method": {"name": "r²SCAN", "program": "dft", "known_error": "On oxides and halides in our tests, it missed measured formation enthalpies by 0.07 eV per atom and volumes by 1% on average. Its competing phases and elements may have used any of our builds. Put on one zero, their energies agreed within 0.13 meV per atom in nine of ten, but about one magnetic run in fifty ended in another state."}, "notes": ["A learned potential took the relaxation's first steps, and DFT finished it. No distortion of lower symmetry was looked for, except any that an order of spins or orbitals brings, so the crystal may be unstable against one.", "The hull is built from a list of measured and predicted phases of these elements, in the same method. Most of those were relaxed by a learned potential and then loosely by DFT, which in a few left the potential's cell as it was.", "In our tests the cohesive energies of 22 transition metals missed by 0.4 eV per atom on average, and a compound carries its elements' errors in proportion.", "A label such as O1 counts that element's sites, in the structure's order.", "The formation energy is relative to bcc K, fcc Pd (ferromagnetic in r²SCAN, unlike the real metal; the moments lower that metal by about 10 meV per Pd atom), fcc Rh and O₂ molecules.", "Our list of phases has no other structure of this formula, so none was compared."], "caution": "Some of these results are doubtful; see the notes after them.", "structure": {"cell": {"a": 5.376, "b": 9.322, "c": 6.233, "beta": 107.04}, "sites": [["K", "4g", 0, 0.1681, 0], ["Pd", "2c", 0, 0, 0.5], ["Rh", "4h", 0, 0.3337, 0.5], ["O", "4i", 0.2753, 0, 0.3324], ["O", "8j", 0.2226, 0.166, 0.6667]], "relaxed_in": "r²SCAN", "before_relaxation": {"source": "a guess, made by putting other elements into another crystal's structure, and relaxing or resizing it with learned potentials", "space_group": "C2/m", "cell": {"a": 5.366, "b": 9.32, "c": 6.257, "beta": 107.46}, "sites": [["K", "4g", 0, 0.1677, 0], ["Pd", "2c", 0, 0, 0.5], ["Rh", "4h", 0, 0.3341, 0.5], ["O", "4i", 0.2741, 0, 0.3322], ["O", "8j", 0.2241, 0.1666, 0.6672]]}}, "values": {"formation_energy_eV_per_atom": -1.149, "energy_above_hull_meV_per_atom": 0, "cohesive_energy_eV_per_atom": 4.22, "band_gap_eV": 1.06, "gap_is_direct": false, "least_direct_gap_eV": 1.23, "density_g_per_cm3": 5.41, "volume_Å3_per_atom": 13.57, "magnetic_order": "none", "dimensions_of_bonding": 3, "is_polar": false, "nearest_neighbours_Å": {"Pd–O": 2.04, "Rh–O": 2.05, "K–O": 2.67}, "neighbours": {"K": "6 O (4 at 2.67 and 2 at 2.68 Å)", "Pd": "6 O (4 at 2.04 and 2 at 2.05 Å) [PdO₆ octahedron, angles 82 to 98°]", "Rh": "6 O (4 at 2.05 and 2 at 2.06 Å) [RhO₆ octahedron, angles 81 to 99°]", "O1": "1 Pd at 2.05 Å, 2 Rh at 2.05 Å and 2 K at 2.67 Å", "O2": "1 Pd at 2.04 Å, 2 Rh at 2.05 and 2.06 Å and 2 K at 2.67 and 2.68 Å"}, "shortest_distances_of_other_pairs_Å": {"K–K": 3.09, "Rh–Rh": 3.1, "Pd–Rh": 3.1, "K–Rh": 3.47, "K–Pd": 3.49}, "lowest_mixture_of_other_formulas": [{"formula": "K2Rh3O7", "space_group": "Pnma", "share_of_atoms": 0.455, "formation_energy_eV_per_atom": -1.196, "structure_is_by_analogy": true}, {"formula": "K2Rh3O6", "space_group": "C2/m", "share_of_atoms": 0.25, "formation_energy_eV_per_atom": -1.238, "structure_is_from": "Alexandria"}, {"formula": "KPd2O3", "space_group": "R-3m", "share_of_atoms": 0.227, "formation_energy_eV_per_atom": -0.924, "structure_is_from": "the Materials Project"}, {"formula": "K3Pd2O4", "space_group": "Cmcm", "share_of_atoms": 0.068, "formation_energy_eV_per_atom": -1.158, "structure_is_from": "the Materials Project"}], "energy_above_that_mixture_meV_per_atom": -7}, "notes_on_the_results": {"notes": ["Through its 6 O, Pd shares edges with 6 Rh. Through its 6 O, Rh shares edges with 3 Pd and 3 Rh. That count leaves out K.", "The relaxed crystal is itself among the listed phases, one built by analogy with a form of K₂Rh₂SnO₆.", "No moments survive from a start with parallel spins.", "The band gap is indirect, from a point near k = (0.21, 0.04, −0.54) to a point near k = (0.16, 1, 0.29). The least direct gap lies at a point near k = (0.24, 0, 0.34). Here k is in the reciprocal axes of the conventional cell.", "In our tests on compounds of Rh, Ir, Pd, Pt or Au with oxygen or a halogen, so narrow a gap in r²SCAN was typically 45 to 65% narrower than HSE06's, which may itself be too wide."]}, "run_times": {"relaxation_and_ground_state": ["The learned potential PET-MAD, first guess at the structure, which DFT may not use (11 atoms): 12 s on 4 vCPUs (AMD EPYC).", "r²SCAN single point, 2 runs (11 atoms): 18 s (63 k-points, spin-polarised) and 28 s (240 k-points) on 4 vCPUs (Intel Xeon).", "r²SCAN relaxation (11 atoms, 63 k-points, 4 steps): 13 s on 4 vCPUs (Intel Xeon).", "r²SCAN single point with band energies, 3 runs (11 atoms, 80 k-points): from 18 s (bands at 61 k-points) to 23 s (bands at 98 k-points) on 4 vCPUs (Intel Xeon), summing to 63 s.", "Together these used 8.9 vCPU-minutes."]}}